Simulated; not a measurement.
{"formula": "CaY2RhO6", "space_group": "P2_1/c", "property": "band gap", "method": {"name": "HSE06, without phonons or spin–orbit coupling", "program": "dft", "known_error": "In our one test on a magnet of a 4d or 5d metal HSE06's gap was about 2 eV wider than the measured one, and in 44 magnetic insulators of 3d metals it missed by 0.7 eV on average."}, "notes": ["The least direct gap is taken within one spin.", "An atomic sphere holds only a third to three quarters of a 4d or 5d ion's spin.", "Coordinates of k are in the reciprocal axes of the conventional cell.", "The remaining notes are on the crystal's structure and ground state.", "r²SCAN can choose the wrong magnetic order, or give one to a crystal that really has none."], "caution": "Some of these results are doubtful; see the notes after them.", "structure": {"cell": {"a": 5.428, "b": 5.831, "c": 9.625, "beta": 124.66}, "sites": [["Y", "4e", 0.2217, 0.0675, 0.7454], ["Ca", "2a", 0, 0, 0], ["Rh", "2d", 0.5, 0, 0.5], ["O", "4e", 0.1445, 0.1768, 0.4404], ["O", "4e", 0.243, 0.7086, 0.4158], ["O", "4e", 0.4122, 0.0709, 0.2719]], "relaxed_in": "r²SCAN", "starting_structure": "a guess, made by putting other elements into a known structure and scaling its cell"}, "values": {"band_gap_eV": 1.57, "gap_type": "indirect", "valence_top_at": "zone-boundary point k = (0.5, 0, −1)", "conduction_bottom_at": "Γ", "least_direct_gap_eV": 1.68, "least_direct_gap_at": "zone-boundary point k = (0.5, 0, −1)", "sizes_of_the_largest_moments_within_atomic_spheres_μB": {"Rh": 0.59}}, "ground_state": {"method": "r²SCAN", "program": "dft", "energy_above_hull_meV_per_atom": 82, "band_gap_eV": 0.08, "magnetic_order": "ferromagnetic", "kind_of_order_is_decided_in_this_method": false}, "notes_on_the_results": {"notes": ["Both edges belong to the minority spin.", "HSE06 can hold up moments and open a false gap in a compound of a 4d or 5d metal that is really a metal, as many ruthenates and molybdates are.", "The remaining notes are on the crystal's structure and ground state.", "The crystal's relaxation moved far from the starting structure.", "The magnetic order is undecided, since the lowest states are too close to rank with confidence.", "The gap depends on the order: in r²SCAN and on the same k-points, another state, with opposed spins and no net moment, has a gap of 0.28 eV.", "The ground state leaves out spin–orbit coupling, which is strong on Rh, and can change or remove the moments, and with them the order and any gap."]}, "run_times": {"this_property": ["HSE06 single point with band energies, 2 runs (20 atoms, 36 k-points, spin-polarised): 77 s (bands at 5 k-points) and 97 s (bands at 9 k-points) on 16 vCPUs (AMD EPYC)."]}}